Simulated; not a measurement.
{"material": "amorphous SiO₂/largely crystalline HfO₂ with an oxide layer of P", "family": "dipole layers between amorphous silica and largely crystalline hafnia", "design": {"dopant": "P", "codopant": null, "share": 50}, "added_cations_1e14_per_cm2": {"P": 7.26}, "method": "Learned potentials made this structure. NEP89 quenched the two films, and PET-MAD relaxed them, and then, with every mass set to 25 u, melted the middle of the stack at 5000 K, held it at 3200 K for 4.5 ps, cooled it to 1400 K in 9 ps and then to 100 K, and relaxed it. r²SCAN at 500 eV (PAW, Γ point, dipole correction) then relaxed it for up to 12 steps, towards 0.12 eV/Å. Atoms tagged 0 stayed where the potentials put them, and those tagged 2 moved as one body. The undoped stacks' and crystalline oxides' values were calculated beforehand in the DFT code, with the same PAW files. A threshold shift is the vacuum step of a blank, which is the same stack with a layer of HfO₂, less this stack's. In trials with P alone, no chain of bonds joined the silica to the hafnia in 3 of 16 cells. The shift of such a cell is that of two separate faces with the oxide between them, and not of a bonded gate stack.", "check_against_measurements": "This method missed its check: for six elements, differences between mean shifts were 0.32 V off, where 0.25 was allowed and predicting no change gives 0.44. That supports a large change's direction, and not its size. The other quantities are unchecked. No measured shift was compared for P.", "limits": "There is no silicon channel, gate metal or fixed charge, and the layer was put at the interface by hand. The potentials have no explicit long-range electrostatics. PET-MAD's energies favour large dipoles more than r²SCAN's do, so it probably exaggerates differences between layers. The slab's free faces can set its gap. The melt's height is fixed by an assumed volume for each oxide, which the added thickness mostly repeats.", "note": "This is one small glass. Its step scatters from glass to glass by 0.6 to 1.2 V, depending on the layer, so only the mean of many is a prediction. A state's shares are as the DFT code divides it among the atoms, and another division would give other shares.", "zero_of_the_shifts": "The blank only adds HfO₂ to HfO₂, which should shift nothing, yet its vacuum step lies 0.26 ± 0.05 V from that of the stack with no layer, for an unknown cause. So the zero of these shifts is unsure by about that much, and those from the blank were mostly more negative than the measured ones.", "threshold_shift_of_all_cells_V": {"mean": -0.386, "standard_error": 0.126, "cells": 123, "mean_from_the_stack_with_no_layer": -0.117}, "left_out_of_the_mean_because": "the gap was under 0.2 eV", "r2SCAN": {"vacuum_step_hafnia_less_silica_eV": -1.154, "slab_gap_eV": 0.02, "highest_filled_state_shares": {"O": 0.96, "Si": 0.0, "Hf": 0.04, "P": 0.0}, "lowest_empty_state_shares": {"O": 0.96, "Si": 0.0, "Hf": 0.03, "P": 0.0}, "threshold_shift_V": -0.136, "largest_force_left_eV_per_angstrom": 0.375, "dopants": {"P": {"effective_coordination_number": 3.7, "oxygen_bond_angstrom": 1.536, "share_of_its_oxygens_on_Si": 0.07, "share_of_its_oxygens_on_Hf": 0.86}}, "Si_O_Si_bridges": 46, "oxygens_on_one_Si": 4, "O_O_bonds": 0}, "structure_from_the_learned_potentials": {"cell_angstrom": [10.5, 10.5, 30.0], "elements": "O O O Si O Si Si Si Si O O O Si O O Si O O Si O Si O O Si O Si O Si O Si O O O O O Si O O Si O Si O O O O O O Si O O O O O O O Si O Si Si Si Si O Si O O O O O Si O O O O Hf O Hf Hf O O O O O O O O O Hf Hf O O O Hf O Hf O O O O Hf O Hf O O O Hf O Hf Hf O O O O Hf Hf Hf O Hf Hf O Hf O O O Hf Hf Hf O O O Hf O Hf O O O O O O O O Hf O O O O P O O O O O O O P O P O O O P O P O O O O P P O P O O", "tags": "1010011110010111110000110000100011111101010100100001000111101011010101002212212212222111212111222221221121112122122111121111221212211121211112221111111111111111111111111111", "positions_angstrom": [[3.177, 5.577, 9.568], [8.64, 5.703, 7.36], [2.172, 9.795, 8.92], [5.654, 4.928, 6.55], [6.681, 10.021, 8.659], [6.015, 0.974, 8.923], [0.609, 4.601, 12.676], [1.977, 7.162, 11.85], [1.774, 4.899, 9.038], [6.353, 4.644, 7.996], [8.553, 8.902, 7.242], [0.812, 3.007, 12.311], [1.719, 0.686, 8.341], [7.894, 0.656, 11.836], [7.376, 6.043, 11.492], [8.98, 10.001, 11.47], [4.616, 0.859, 9.709], [10.206, 10.245, 12.433], [2.967, 1.622, 5.772], [2.766, 3.223, 5.461], [8.082, 9.222, 8.739], [2.188, 3.916, 7.83], [7.64, 7.81, 9.488], [1.547, 2.538, 10.906], [8.873, 7.211, 5.213], [7.969, 4.474, 8.207], [9.904, 9.843, 5.201], [2.728, 4.519, 6.414], [9.662, 5.033, 12.093], [0.227, 0.651, 5.742], [0.451, 7.987, 6.582], [4.494, 1.259, 5.278], [7.636, 3.365, 11.909], [9.101, 9.962, 9.791], [8.479, 4.508, 9.711], [2.715, 8.331, 9.196], [1.221, 1.521, 9.66], [5.994, 8.254, 11.637], [8.563, 2.838, 5.819], [2.977, 2.031, 11.445], [8.208, 5.837, 5.789], [6.994, 1.928, 9.79], [2.876, 1.287, 7.366], [5.545, 1.725, 12.038], [8.455, 3.114, 7.432], [5.592, 3.574, 5.685], [0.98, 7.924, 12.795], [9.53, 8.482, 6.028], [0.432, 0.506, 7.357], [6.58, 5.996, 5.742], [1.726, 0.815, 5.08], [1.734, 7.68, 10.316], [4.114, 5.325, 6.676], [0.811, 6.047, 8.368], [7.326, 1.817, 5.403], [7.373, 7.611, 11.096], [4.022, 10.078, 11.839], [4.266, 1.085, 11.285], [4.458, 8.588, 11.392], [1.43, 6.865, 7.116], [7.028, 1.946, 11.427], [1.761, 5.754, 5.965], [8.292, 4.717, 11.318], [1.17, 3.948, 10.134], [8.563, 4.352, 5.133], [3.561, 7.454, 12.14], [5.712, 1.647, 7.517], [4.207, 8.409, 9.788], [5.797, 2.002, 5.946], [8.498, 8.478, 11.845], [2.737, 7.598, 7.747], [9.898, 2.016, 5.438], [8.222, 3.076, 23.107], [9.696, 10.075, 24.492], [4.181, 7.941, 20.222], [9.698, 3.075, 24.492], [1.859, 8.325, 23.388], [2.284, 0.904, 18.721], [0.492, 4.823, 24.859], [2.972, 6.575, 23.104], [8.234, 8.394, 17.049], [5.693, 6.577, 22.91], [8.551, 1.327, 24.92], [3.3, 4.825, 24.918], [8.22, 6.578, 23.108], [7.217, 10.063, 19.086], [7.41, 3.018, 20.434], [6.181, 1.211, 17.37], [0.491, 8.326, 24.862], [6.353, 2.361, 18.937], [5.692, 10.076, 22.911], [5.824, 10.208, 20.549], [4.477, 5.247, 20.482], [10.191, 5.152, 18.149], [0.445, 3.075, 22.904], [5.74, 1.325, 24.867], [2.974, 3.076, 23.103], [8.551, 8.328, 24.92], [4.446, 3.074, 24.494], [4.079, 4.626, 17.735], [7.109, 1.327, 23.396], [3.298, 1.326, 24.917], [1.049, 3.809, 18.887], [5.092, 2.758, 16.384], [7.11, 4.826, 23.394], [1.053, 5.519, 16.669], [5.891, 6.504, 20.758], [3.153, 9.909, 17.545], [0.443, 10.074, 22.905], [7.055, 4.858, 21.268], [0.443, 6.576, 22.905], [8.552, 4.828, 24.919], [8.172, 8.274, 19.112], [7.107, 8.327, 23.397], [1.861, 4.824, 23.388], [3.584, 2.66, 19.878], [0.18, 9.136, 14.077], [4.472, 7.326, 15.364], [6.552, 4.646, 17.122], [4.443, 10.075, 24.495], [6.625, 8.452, 21.21], [4.046, 8.149, 16.987], [9.954, 7.01, 18.743], [0.075, 6.872, 20.78], [1.86, 1.326, 23.388], [9.696, 6.576, 24.491], [1.697, 1.56, 21.079], [5.74, 4.825, 24.864], [3.778, 8.961, 14.344], [4.443, 6.574, 24.494], [5.695, 3.075, 22.91], [0.354, 3.264, 20.77], [9.873, 5.045, 20.451], [9.24, 8.209, 20.848], [3.298, 8.325, 24.916], [6.919, 6.817, 19.114], [0.491, 1.326, 24.859], [6.786, 1.272, 21.311], [3.527, 0.485, 15.758], [9.201, 2.286, 20.536], [3.003, 4.544, 19.518], [2.971, 10.076, 23.104], [8.22, 10.076, 23.108], [5.739, 8.325, 24.869], [4.882, 5.222, 15.473], [7.584, 8.945, 15.781], [6.897, 10.294, 16.097], [8.402, 3.988, 18.63], [4.788, 3.845, 10.405], [0.125, 7.242, 15.103], [2.169, 8.85, 18.936], [1.808, 8.101, 21.216], [1.754, 5.565, 12.022], [4.626, 5.286, 10.184], [7.791, 2.46, 16.652], [1.122, 6.109, 15.258], [0.708, 4.904, 14.282], [8.711, 9.204, 14.753], [1.849, 0.037, 13.749], [2.772, 10.024, 14.829], [8.993, 4.707, 16.472], [2.871, 1.325, 20.067], [3.842, 0.336, 20.701], [2.131, 6.491, 19.465], [4.84, 0.05, 18.306], [2.56, 6.511, 14.936], [7.921, 3.869, 17.156], [5.06, 4.261, 16.638], [6.481, 7.973, 15.258], [2.691, 7.858, 19.948], [1.71, 9.371, 15.816], [1.849, 4.64, 21.306]]}, "structure_after_r2SCAN": {"cell_angstrom": [10.5, 10.5, 30.0], "elements": "O O O Si O Si Si Si Si O O O Si O O Si O O Si O Si O O Si O Si O Si O Si O O O O O Si O O Si O Si O O O O O O Si O O O O O O O Si O Si Si Si Si O Si O O O O O Si O O O O Hf O Hf Hf O O O O O O O O O Hf Hf O O O Hf O Hf O O O O Hf O Hf O O O Hf O Hf Hf O O O O Hf Hf Hf O Hf Hf O Hf O O O Hf Hf Hf O O O Hf O Hf O O O O O O O O Hf O O O O P O O O O O O O P O P O O O P O P O O O O P P O P O O", "tags": "1010011110010111110000110000100011111101010100100001000111101011010101002212212212222111212111222221221121112122122111121111221212211121211112221111111111111111111111111111", "positions_angstrom": [[3.203, 5.584, 9.552], [8.64, 5.703, 7.36], [2.186, 9.805, 8.946], [5.654, 4.928, 6.55], [6.681, 10.021, 8.659], [6.017, 0.971, 8.916], [0.603, 4.571, 12.583], [2.051, 7.172, 11.867], [1.788, 4.908, 9.025], [6.353, 4.644, 7.996], [8.553, 8.902, 7.242], [0.818, 2.973, 12.28], [1.719, 0.686, 8.341], [7.945, 0.658, 11.857], [7.37, 6.039, 11.505], [9.003, 9.983, 11.478], [4.625, 0.83, 9.717], [10.218, 10.208, 12.497], [2.967, 1.622, 5.772], [2.766, 3.223, 5.461], [8.082, 9.222, 8.739], [2.188, 3.916, 7.83], [7.659, 7.807, 9.495], [1.58, 2.524, 10.887], [8.873, 7.211, 5.213], [7.969, 4.474, 8.207], [9.904, 9.843, 5.201], [2.728, 4.519, 6.414], [9.665, 5.016, 12.023], [0.227, 0.651, 5.742], [0.451, 7.987, 6.582], [4.494, 1.259, 5.278], [7.613, 3.358, 11.925], [9.109, 9.951, 9.807], [8.461, 4.486, 9.715], [2.736, 8.339, 9.189], [1.216, 1.527, 9.654], [6.044, 8.289, 11.632], [8.563, 2.838, 5.819], [2.992, 1.992, 11.451], [8.208, 5.837, 5.789], [6.988, 1.913, 9.808], [2.876, 1.287, 7.366], [5.562, 1.654, 12.058], [8.455, 3.114, 7.432], [5.592, 3.574, 5.685], [1.164, 8.013, 12.864], [9.53, 8.482, 6.028], [0.432, 0.506, 7.357], [6.58, 5.996, 5.742], [1.726, 0.815, 5.08], [1.783, 7.692, 10.346], [4.114, 5.325, 6.676], [0.811, 6.047, 8.368], [7.326, 1.817, 5.403], [7.405, 7.604, 11.093], [4.004, 10.031, 11.847], [4.275, 1.037, 11.29], [4.498, 8.564, 11.375], [1.43, 6.865, 7.116], [7.039, 1.921, 11.437], [1.761, 5.754, 5.965], [8.264, 4.703, 11.308], [1.239, 3.958, 10.155], [8.563, 4.352, 5.133], [3.653, 7.395, 12.146], [5.712, 1.647, 7.517], [4.235, 8.381, 9.779], [5.797, 2.002, 5.946], [8.54, 8.455, 11.865], [2.737, 7.598, 7.747], [9.898, 2.016, 5.438], [7.97, 2.591, 23.141], [9.444, 9.59, 24.525], [3.919, 7.464, 20.253], [9.446, 2.59, 24.525], [1.607, 7.84, 23.422], [2.209, 0.464, 18.758], [0.24, 4.338, 24.893], [2.72, 6.09, 23.138], [8.129, 8.045, 17.057], [5.441, 6.092, 22.944], [8.299, 0.841, 24.954], [3.048, 4.34, 24.952], [7.968, 6.093, 23.142], [7.21, 9.397, 19.361], [7.255, 2.515, 20.269], [5.715, 0.945, 17.1], [0.239, 7.84, 24.896], [6.171, 1.887, 18.775], [5.44, 9.59, 22.944], [5.669, 9.746, 20.573], [4.119, 4.807, 20.735], [10.121, 4.588, 17.778], [0.193, 2.589, 22.937], [5.488, 0.839, 24.901], [2.722, 2.59, 23.137], [8.299, 7.842, 24.954], [4.194, 2.589, 24.528], [3.93, 4.455, 17.859], [6.857, 0.841, 23.429], [3.046, 0.841, 24.951], [0.784, 3.414, 18.928], [4.726, 2.649, 16.318], [6.859, 4.341, 23.428], [0.97, 5.325, 16.535], [5.616, 6.03, 20.804], [3.154, 9.387, 17.744], [0.191, 9.589, 22.938], [6.721, 4.309, 21.245], [0.191, 6.09, 22.939], [8.3, 4.342, 24.953], [8.069, 7.647, 19.09], [6.855, 7.841, 23.431], [1.609, 4.338, 23.422], [3.373, 2.259, 19.966], [0.2, 9.123, 14.1], [4.486, 7.152, 15.298], [6.373, 4.334, 17.169], [4.191, 9.589, 24.528], [6.374, 7.93, 21.327], [4.128, 7.764, 17.018], [9.696, 6.182, 18.76], [-0.114, 6.086, 20.819], [1.608, 0.84, 23.421], [9.444, 6.09, 24.525], [1.499, 1.086, 21.119], [5.488, 4.339, 24.898], [3.825, 8.908, 14.421], [4.192, 6.088, 24.528], [5.443, 2.589, 22.943], [0.044, 2.736, 20.815], [9.365, 4.356, 20.909], [9.115, 7.517, 20.821], [3.046, 7.84, 24.95], [6.654, 6.35, 19.159], [0.239, 0.841, 24.893], [6.561, 0.864, 21.298], [3.729, 0.234, 16.077], [8.994, 1.663, 20.394], [2.782, 4.126, 19.588], [2.719, 9.59, 23.138], [7.968, 9.591, 23.141], [5.487, 7.84, 24.903], [4.743, 5.1, 15.554], [7.548, 8.713, 15.801], [6.771, 9.996, 16.192], [8.299, 3.47, 18.449], [4.814, 3.827, 10.423], [0.119, 7.175, 15.064], [1.957, 8.396, 18.985], [1.541, 7.598, 21.269], [1.746, 5.592, 12.027], [4.643, 5.263, 10.159], [7.37, 2.121, 16.423], [1.092, 6.015, 15.153], [0.658, 4.836, 14.196], [8.719, 9.107, 14.876], [1.892, 0.069, 14.109], [2.861, 9.908, 15.06], [8.754, 4.238, 16.244], [2.701, 0.893, 20.135], [3.678, -0.095, 20.754], [1.853, 6.038, 19.484], [4.899, -0.412, 18.45], [2.532, 6.416, 14.887], [7.682, 3.464, 17.018], [4.848, 4.112, 16.698], [6.493, 7.767, 15.157], [2.418, 7.388, 20.015], [1.868, 9.178, 16.044], [1.487, 4.252, 21.307]]}, "run_times": ["melt and quench of 2 cells with the learned potential PET-MAD, 64 runs (172 atoms): 2,562 to 6,478 s each on 4 vCPUs (AMD EPYC, Intel Xeon).", "r²SCAN relaxation, 127 runs (172 atoms): 106 to 929 s each on 16 vCPUs (AMD EPYC, Intel Xeon).", "HSE06 single point, 4 runs (172 atoms): 365 to 768 s each on 16 vCPUs (AMD EPYC, Intel Xeon)."]}